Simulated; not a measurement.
{"formula": "Zr2Ni3Ga5", "space_group": "Cmc2_1", "property": "electric field gradients and quadrupole couplings", "method": {"name": "r²SCAN", "program": "our DFT code", "known_error": "In our tests on 74 crystals, 83 quadrupole couplings of various elements lay typically 10% from the measured ones, and within 25% four times in five, though small ones can be far off."}, "notes": ["The gradients are for atoms at rest. Vzz is the tensor's principal value of largest size. A coupling is the size of eQVzz/h, for the isotope's tabulated quadrupole moment Q (Stone, IAEA, INDC(NDS)-0833, 2021). A site's number counts its element's sites in the structure's order."], "caution": "Some of these results are doubtful; see the notes after them.", "structure": {"cell": {"a": 4.009, "b": 23.438, "c": 6.364}, "sites": [["Zr", "4a", 0, 0.0206, 0], ["Zr", "4a", 0, 0.3279, 0.0275], ["Ni", "4a", 0, 0.1068, 0.7375], ["Ni", "4a", 0, 0.2759, 0.5379], ["Ni", "4a", 0, 0.4506, 0.7808], ["Ga", "4a", 0, 0.0992, 0.3531], ["Ga", "4a", 0, 0.2068, 0.829], ["Ga", "4a", 0, 0.2117, 0.2411], ["Ga", "4a", 0, 0.3786, 0.4996], ["Ga", "4a", 0, 0.4494, 0.1706]], "relaxed_in": "r²SCAN", "starting_structure": "a calculated one from the Alexandria database"}, "values": {"sites": {"Zr1": {"Vzz_1e21_V_per_m2": -6.24, "asymmetry": 0.53, "isotope": "91Zr", "quadrupole_coupling_size_MHz": 26.6, "highest_NQR_line_MHz": 7.6}, "Zr2": {"Vzz_1e21_V_per_m2": 5.0, "asymmetry": 0.61, "isotope": "91Zr", "quadrupole_coupling_size_MHz": 21.3, "highest_NQR_line_MHz": 6.0}, "Ni1": {"Vzz_1e21_V_per_m2": 2.54, "asymmetry": 0.6, "isotope": "61Ni", "quadrupole_coupling_size_MHz": 9.94, "highest_NQR_line_MHz": 5.26}, "Ni2": {"Vzz_1e21_V_per_m2": 1.26, "asymmetry": 0.16, "isotope": "61Ni", "quadrupole_coupling_size_MHz": 4.92, "highest_NQR_line_MHz": 2.47}, "Ni3": {"Vzz_1e21_V_per_m2": -0.92, "asymmetry": 0.33, "isotope": "61Ni", "quadrupole_coupling_size_MHz": 3.62, "highest_NQR_line_MHz": 1.84}, "Ga1": {"Vzz_1e21_V_per_m2": 10.7, "asymmetry": 0.3, "Vzz_axis": "at 85° to its shortest bond (to Ni)", "isotope": "69Ga", "quadrupole_coupling_size_MHz": 44.3, "highest_NQR_line_MHz": 22.5}, "Ga2": {"Vzz_1e21_V_per_m2": 3.71, "asymmetry": 0.85, "Vzz_axis": "at 50° to its shortest bond (to Ni)", "isotope": "69Ga", "quadrupole_coupling_size_MHz": 15.3, "highest_NQR_line_MHz": 8.54}, "Ga3": {"Vzz_1e21_V_per_m2": 5.43, "asymmetry": 0.08, "Vzz_axis": "at 89° to its shortest bond (to Ni)", "isotope": "69Ga", "quadrupole_coupling_size_MHz": 22.5, "highest_NQR_line_MHz": 11.2}, "Ga4": {"Vzz_1e21_V_per_m2": -6.94, "asymmetry": 0.17, "Vzz_axis": "at 23° to its shortest bond (to Ni)", "isotope": "69Ga", "quadrupole_coupling_size_MHz": 28.7, "highest_NQR_line_MHz": 14.4}, "Ga5": {"Vzz_1e21_V_per_m2": 4.6, "asymmetry": 0.27, "Vzz_axis": "along c (towards a neighbouring Ni)", "isotope": "69Ga", "quadrupole_coupling_size_MHz": 19.0, "highest_NQR_line_MHz": 9.64}}}, "ground_state": {"method": "r²SCAN", "program": "our DFT code", "energy_above_hull_meV_per_atom": 19, "magnetic_order": "none"}, "notes_on_the_results": {"notes": ["By Löwdin's projections, Ga1's p orbital along the axis of Vzz holds 0.65 electrons, and the two across it 0.88 each on average; Ga3's p orbital along the axis of Vzz holds 0.71 electrons, and the two across it 0.82 each on average; Ga4's p orbital along the axis of Vzz holds 0.86 electrons, and the two across it 0.71 each on average. These counts move charge from anions to cations, so they compare only between sites with like neighbours, and to about 0.03 electron. In our tests such counts followed large changes of a gradient, but not always those of about 10%.", "The gradient at Ni1, Ni2 and Ni3 is less sure than the known error says. In our repeats of gradients over 0.3 × 10²¹ V/m² that passed our other checks, our DFT code's and VASP's sizes differed by over a quarter at 17 of 48 sites of Ni and 12 of 44 of Ir, against 4% of all others.", "At Zr1, Zr2, Ni1, Ni2 and Ni3, a coarser mesh of k-points may change the gradient by up to a quarter, or by 0.04 × 10²¹ V/m² where it is small.", "Where the asymmetry is near 1, Vzz's sign and axis say little."]}, "run_times": {"this_property": ["Our DFT code, r²SCAN single point with electric field gradients, 2 runs (20 atoms): 31 s (336 k-points) and 2.4 min (864 k-points) on 16 vCPUs.", "Our DFT code, r²SCAN single point (20 atoms, 336 k-points): 87 s on 16 vCPUs (Intel Xeon).", "Together these used 70 vCPU-minutes."]}}